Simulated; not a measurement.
{"formula": "Au5In2Ga", "space_group": "P1", "property": "plasma frequency and Fermi velocity", "method": {"name": "r²SCAN", "program": "The DFT code and BoltzTraP2 26.3.1", "known_error": "In our tests on 28 metals, its plasma frequencies missed the measured ones by 13% in the median and were mostly too high, most of all in the magnets Fe and FeSn, at 1.7 and 2.6 times the measured."}, "notes": ["BoltzTraP2 interpolated the bands from 5474 irreducible k-points. The sums over the Fermi surface are at 300 K, without spin–orbit coupling. The plasma frequency is Drude's, unscreened. All electrons are taken to have one mean free path λ, which isn't calculated. Correlations that make electrons heavier are left out."], "caution": "The crystal's structure or ground state is in some doubt; see the notes after the results.", "structure": {"cell": {"a": 5.34, "b": 5.416, "c": 6.435, "alpha": 110.84, "beta": 112.47, "gamma": 93.41}, "sites": [["Au", "1a", 0, 0, 0], ["Au", "1a", 0.0358, 0.23, 0.4816], ["Au", "1a", 0.2361, 0.8074, 0.6593], ["Au", "1a", 0.4027, 0.4167, -0.0072], ["Au", "1a", 0.6018, 0.1713, 0.6209], ["In", "1a", -0.0198, 0.5656, 0.1398], ["In", "1a", 0.652, 0.612, 0.5113], ["Ga", "1a", 0.5422, 0.9506, 0.1379]], "relaxed_in": "r²SCAN", "starting_structure": "a calculated one from the Alexandria database"}, "values": {"plasma_frequency_eV": 6.13, "rms_fermi_velocity_1e5_m_per_s": 9.39, "resistivity_times_mean_free_path_1e-16_ohm_m2": 13.0, "lowest_plasma_frequency_eV": 5.67, "highest_plasma_frequency_eV": 6.5, "resistivity_times_mean_free_path_along_best_axis_1e-16_ohm_m2": 11.8, "resistivity_times_mean_free_path_along_worst_axis_1e-16_ohm_m2": 14.7}, "ground_state": {"method": "r²SCAN", "program": "dft", "energy_above_hull_meV_per_atom": 43, "magnetic_order": "none"}, "notes_on_the_results": {"notes": ["The plasma frequency is 6.50 eV at 4° from the normal to the ab plane, 6.18 at 10° from a and 5.67 at 12° from b, with a root mean square of 6.13. On their own k-mesh, these sums have 0.32 states per eV and atom at the Fermi level.", "The resistivity times λ is 11.8 × 10⁻¹⁶ Ω m² at 3° from the normal to the ab plane, 12.9 at 14° from a and 14.7 at 18° from b, with a harmonic mean of 13.0.", "The remaining notes are on the crystal's structure and ground state.", "The crystal's relaxation moved far from the starting structure."]}, "run_times": {"this_property": ["r²SCAN single point with band energies, 12 runs (8 atoms, 336 k-points): from 25 s (bands at 284 k-points) to 56 s (bands at 1,095 k-points) on 16 vCPUs (AMD EPYC), summing to 7.6 min.", "BoltzTraP2, band interpolation and Boltzmann transport, 3 runs (8 atoms, 6 bands): from 10 s (724 irreducible k-points) to 26 s (2,024 irreducible k-points) on 4 vCPUs (AMD EPYC), summing to 47 s.", "BoltzTraP2, band interpolation and Boltzmann transport (8 atoms, 6 bands, 5,474 irreducible k-points): 70 s on 32 vCPUs (AMD EPYC).", "Together these used 2.7 vCPU-hours."]}}